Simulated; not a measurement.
{"property": "adsorption energy", "adsorbate": "HF", "adsorbate_name": "hydrogen fluoride", "adsorbate_formula": "HF", "surface": "bare Rh(111)", "series": ["Adsorption of the hydrides of C, N, O and F on bare Rh(111), changing the element", "Adsorption of the hydrogen halides on bare Rh(111), changing the halogen", "Adsorption of fluorinating gases on bare Rh(111), changing the gas", "Adsorption of HF on the close-packed faces of bare metals, changing the metal"], "definition": "The energy of the slab with one adsorbate, less those of the relaxed clean slab and the free adsorbate, so that a negative one means binding. It has no zero-point, thermal or spin–orbit term.", "method": "Plane-wave PAW DFT, with a dipole correction and Gaussian smearing of 0.2 eV, extrapolated to none. r²SCAN+rVV10 relaxed the slabs at a cutoff of 570 eV with a shifted 2×2 mesh, and their energies are single points with a Γ-centred 3×3 mesh. rev-vdW-DF2 and vdW-DF2 each relaxed the lowest structure and its references again, with no search of its own (so a looser form may be lower in it) and with the slab scaled to its own lattice, at 510 eV (570 for vdW-DF2). The free adsorbate is in a box, at Γ with 0.01 eV of smearing. The DFT code's cutoffs are the middle of a smooth edge, and its single points have its search for lower electronic states. The slab's runs have no spin, though r²SCAN+rVV10 would lower the clean one's free energy at this smearing by 0.10 eV by making it magnetic, which is probably an artefact.", "slab": "The slab was cut from the bulk crystal, with 4 atomic layers. The lowest 2 are held at the bulk's places. Its cell has 64 Rh, and one adsorbate on one side, which is 1.01 per nm².", "search": "The learned potential PET-MAD with D3 and another learned potential proposed poses from 208 starts and 24 further moves. DFT took a few steps in 10 trials, and went on to relax 4. The search was for the whole molecule, and didn't look for its reactions, whose products may lie much lower. Starts were put in contact, so a barrier may lie between the gas and a structure here.", "known_errors": "Against 16 measured energies of NH₃ and small organic molecules on Cu, Ag, Au and Pt, r²SCAN+rVV10 failed our check. It missed them by 0.22 eV on average (31% of their mean), always binding too strongly, and changes between like cases by 0.22 eV (42%). The other methods' errors in the energies were 11% in rev-vdW-DF2, 34% in vdW-DF2 and 55% in RPBE (4 cases). None of those adsorbates had F. Against the RPA on its own structures, on Cu, Ru, Mo and TiN, r²SCAN+rVV10 bound molecules more strongly by 0.42 eV on average (44%, in 38 cases), and atoms and radicals by 0.45 eV (12%, in 17). rev-vdW-DF2 did so by 21% and 13%. In 70 random cases, two searches that were at least as thorough as this one differed by over 0.05 eV in five (by up to 1.2 eV, or about 50%), and in a sixth only one of them found a minimum with the molecule whole. So a lower structure is missed in a few per cent or more. In 25 cases, 1.3 to 2 times the area moved the energy by 0.02 eV on average (1%), and 0.19 at most. On ten metallic faces two more held layers moved CO's and O's energies by 0.06 eV on average (2%), and by 0.13 at most.", "adsorption_energy_eV": {"r²SCAN+rVV10": -0.28, "rev-vdW-DF2": -0.18, "vdW-DF2": -0.17}, "agreement": "The 3 functionals agree on the sign. They span 0.11 eV, or 39% of r²SCAN+rVV10's value.", "in_r²SCAN+rVV10": {"geometry": {"about": "A bond here is a distance within 0.4 Å of the sum of two covalent radii, or 0.3 Å with H, and a partial one within about 0.7 Å.", "binding": "Its F is near enough to the surface's Rh for a long or partial bond.", "bonds_to_the_surface": {"adsorbate F to surface Rh": {"ang": [2.56], "bond_index_ICOBI": [0.06]}}, "height_of_its_lowest_F_over_the_outermost_Rh_ang": 2.56, "its_most_changed_bonds_free_and_adsorbed_ang": {"F–H": [[0.921, 0.938]]}, "largest_move_in_the_slab_but_for_H_ang": {"Rh": 0.02}, "shortest_distance_to_its_periodic_images_ang": 9.92}, "parts_of_the_energy_eV": {"straining_the_slab": 0.01, "straining_the_adsorbate": 0.01, "joining_the_two_in_those_shapes": -0.3}, "rVV10's_term_within_the_whole_eV": -0.1, "bader_charges_e": {"net_on_the_adsorbate's_atoms": -0.04, "at_its_closest_bonds_before_and_after": {"adsorbate F": [-0.72, -0.74], "surface Rh": [-0.06, 0.04]}}, "dipole_of_the_free_adsorbate_debye": 1.79, "work_function_clean_and_covered_eV": [5.23, 5.28], "d_band_centre_of_the_clean_site_from_the_fermi_level_eV": {"Rh": -1.91}, "vibrations": {"about": "Harmonic and unscaled. The slab is fixed. Modes against the surface are rough, and those under 100 cm⁻¹ aren't listed.", "free_per_cm": [4092], "adsorbed_per_cm": [3718, 378, 119, 107], "change_of_zero_point_energy_on_adsorption_eV": 0.02}, "structure": {"about": "In Å, from the slab's nearest atom, with z along the outward normal.", "cell_ang": [[10.714, 0.0, 0.0], [-5.357, 9.279, 0.0], [0.0, 0.0, 23.0]], "adsorbate": ["F -0.34 -0.16 2.54", "H -1.14 -0.55 2.25"], "nearest_atoms_of_the_slab": ["Rh 0.00 0.00 0.00", "Rh -2.70 -0.01 -0.02", "Rh -1.35 -2.33 -0.02", "Rh -1.35 2.32 -0.02", "Rh 1.33 -2.33 -0.02", "Rh 1.33 2.32 -0.02", "Rh 2.68 0.00 -0.02", "Rh -4.03 -2.32 -0.02", "Rh -1.35 0.77 -2.17", "Rh -4.03 2.32 -0.02"]}}, "as_the_other_functionals_relaxed_it": {"rev-vdW-DF2": {"lattice_longer_by_percent": 0.6, "binding": "No atom of it is within bonding distance of the surface, and it has no ordinary hydrogen bond.", "distance_from_its_H_to_Rh_ang": 2.64}, "vdW-DF2": {"lattice_longer_by_percent": 4.3, "binding": "No atom of it is within bonding distance of the surface, and it has no ordinary hydrogen bond.", "distance_from_its_H_to_Rh_ang": 2.81}}, "orbital_levels_from_the_vacuum_eV": {"about": "An empty level within 1.2 eV of the vacuum is left out.", "r²SCAN+rVV10": {"free_adsorbate": {"highest_filled": -10.07}}}, "runs_below": "They are those on the slab with its adsorbate, and any that ran out of memory. The references' had like inputs, and are left out with their warnings. The first steps were stopped after six on purpose, which the DFT code can call a failure.", "run_times": ["relaxations with a learned potential, and not DFT (66 atoms): 14 s on one shared H100.", "search for poses with the learned potential PET-MAD-S 1.6.0 and D3 (66 atoms): 382 s on 16 vCPUs (Intel Xeon).", "r²SCAN+rVV10 first steps from several poses in the DFT code, 3 runs (66 atoms): 222 to 724 s each on 8 vCPUs (AMD EPYC).", "r²SCAN+rVV10 relaxation, 3 runs (66 atoms): 46 to 294 s each on 8 vCPUs (AMD EPYC).", "r²SCAN+rVV10 forces at displaced structures, for vibrations, in the DFT code (66 atoms): 435 s on 8 vCPUs (AMD EPYC).", "r²SCAN+rVV10 single point (66 atoms): 2,382 s on 8 vCPUs (Intel Xeon).", "rev-vdW-DF2 relaxation (66 atoms): 376 s on 8 vCPUs (Intel Xeon).", "rev-vdW-DF2 single point (66 atoms): 102 s on 8 vCPUs (Intel Xeon).", "vdW-DF2 relaxation (66 atoms): 418 s on 8 vCPUs (Intel Xeon).", "vdW-DF2 single point (66 atoms): 74 s on 8 vCPUs (AMD EPYC)."]}